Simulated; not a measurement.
{"fragment": "SiCl4", "formula": "SiCl4", "face": "C54-TiSi₂(111)", "about": "Part of a network of reactions for the thermal atomic layer deposition of TiSi2 on itself. The slab was cut from the crystal at rev-vdW-DF2's lattice (a = 4.805, b = 8.267, c = 8.541 Å), and is 6.9 Å thick, with its lowest 42% of atoms held and Si outermost. In rev-vdW-DF2 it had the lowest surface energy of 26 endings of 9 low-index faces that aren't polar, each in its smallest cell, at chemical potentials midway between those of the film's equilibria with its two neighbouring solids. In rev-vdW-DF2's tests of this slab with Cl, CO and an adatom, a finer k-mesh than the energies' moved an energy of adsorption by up to 0.01 eV (1.1%), a wider cell (where the site was the same) by 0.006 eV (0.5%), and more held layers by 0.04 eV (3.5%), where the percentages are of those energies' mean size. The film is taken to be this form of the crystal, though it may grow in another, or be amorphous.", "method": "Plane-wave PAW DFT. rev-vdW-DF2 made the structures and vibrations, from starts that learned potentials proposed, and r²SCAN+rVV10, optB88-vdW and RPBE are single points on those structures. optB88-vdW is close kin to rev-vdW-DF2, so their agreement shows little, and RPBE has no dispersion, so it binds large fragments too weakly. A star marks what is adsorbed. Each fragment is alone in its cell on a clean face, where a film that grows is crowded and rough. Energies are electronic, with no zero-point energy unless they say so. The slab is Ti24Si48, with its lowest 30 atoms held, in a cell of 1.36 nm² by 25 Å, with a dipole correction. Its k-mesh is 2×2 shifted for structures and 3×3 for energies, which are extrapolated from a Gaussian smearing of 0.2 eV. Each energy had a search for lower electronic states. rev-vdW-DF2's also tested for a magnet, and the other methods have spin only where it found one. Free molecules and solids were relaxed in rev-vdW-DF2 too, in cells and meshes of their own, and each method has one cutoff for them and the slab. Atoms count as bonded within 1.22 times the sum of their covalent radii plus 0.1 Å, and hollows of different stacking aren't told apart. Wavenumbers are with the slab held still, so by the reduced mass the stretch of a bond to one of its atoms is too low, by up to about half where that atom is much the lighter.", "search": "The learned potential PET-MAD relaxed 112 starts, which were made by bringing the free molecule down onto the face, so a form that lies behind a barrier isn't among them. It then tried 96 changes to the lowest. Another learned potential relaxed 144 more starts. DFT relaxed 5 of the proposed structures.", "known_errors": ["Against 9 binding energies of H, O and small molecules on Ru, Rh and Ir, derived from measurements, the mean absolute error was 0.33 eV (29% of the mean size) in rev-vdW-DF2, 0.49 (43%) in r²SCAN+rVV10, 0.33 (29%) in optB88-vdW and 0.29 (25%) in RPBE. In rev-vdW-DF2, all of them were too strong. RPBE's error is mostly that of NH₃ and two alkanes, which it binds too weakly or not at all. In rev-vdW-DF2, 7 differences between them of over 0.2 eV (0.61 on average) were 25% off, and 100% had the right sign. So rev-vdW-DF2 missed our pass mark (0.2 eV and 25%, with differences under 50% off and 85% right in sign). Trends between faces are barely tested. No measured case had a halogen, a precursor or a large ligand, or was on Mo or a compound.", "A random 75 early fragments were searched again, about three times as hard and from another seed. In rev-vdW-DF2 that found a state over 0.1 eV lower (3% of a mean formation energy) in 6 of them, by at most 0.8 eV. The larger ones among them had had about 50 to 65 starts on PET-MAD, where later ones have 112."], "adsorption_energy_eV": {"reaction": "SiCl4(g) → SiCl4*", "rev-vdW-DF2": -0.38, "r²SCAN+rVV10": -0.39, "optB88-vdW": -0.49, "RPBE": 0.21, "range": "0.70 eV, 190% of their mean size (0.11 eV without RPBE)", "signs": "differ, but only by RPBE's"}, "formation_energy_eV": {"reaction": "4 HCl(g) + SiH4(g) → SiCl4* + 4 H2(g)", "rev-vdW-DF2": -3.54, "r²SCAN+rVV10": -3.71, "optB88-vdW": -3.75, "RPBE": -2.54, "range": "1.21 eV, 36% of their mean size (0.21 eV without RPBE)", "signs": "agree"}, "desorption": {"about": "Whole, by detailed balance with an ideal gas, assuming that every collision sticks with no barrier, on 15 sites a nm². It may react sooner. The adsorbate's atoms vibrate harmonically on a rigid slab, with imaginary modes and those under 50 cm⁻¹ raised to that, which understates the entropy of what is loosely bound.", "°C": [200, 300, 400], "rev-vdW-DF2_zero_point_change_on_adsorbing_eV": 0.02, "free_energy_of_adsorption_at_10_Pa_eV": {"rev-vdW-DF2": [0.79, 1.02, 1.25], "r²SCAN+rVV10": [0.79, 1.02, 1.24], "optB88-vdW": [0.68, 0.91, 1.14]}, "log10_rate_constant_per_s": {"rev-vdW-DF2": [12.2, 12.7, 13.1], "r²SCAN+rVV10": [12.2, 12.7, 13.0], "optB88-vdW": [11.1, 11.8, 12.2], "range": [1.1, 0.9, 0.9]}, "unbound_at_this_structure_or_too_weakly_bound_for_a_rate_in": ["RPBE"]}, "in_rev-vdW-DF2": {"bonded": "no bond to the slab", "bonds_to_the_slab_Å": "none, and the nearest contact is 3.82 Å", "own_bonds_Å": {"Cl1–Si2": 2.04, "Si2–Cl3": 2.04, "Si2–Cl4": 2.03, "Si2–Cl5": 2.04}, "bader_charge_e": -0.05, "bader_charges_e": {"Cl1": -0.73, "Si2": 2.86, "Cl3": -0.73, "Cl4": -0.72, "Cl5": -0.73}, "work_function_eV": {"clean": 4.68, "with_it": 4.61}, "largest_move_of_a_slab_atom_Å": 0.01, "wavenumbers_cm-1": "8 12 22 28 33 33 139 140 204 207 207 394 578 580 593", "structure_Å": "Cl1 0.00 0.00 3.17; Si2 1.66 -1.06 3.71; Cl3 1.55 -2.94 2.92; Cl4 1.76 -1.18 5.74; Cl5 3.32 -0.12 3.00"}, "run_times": ["a search for a fragment's poses with the learned potential PET-MAD (77 atoms): 697 s on 16 vCPUs (AMD EPYC).", "relaxations with a learned potential, and not DFT (77 atoms): 19 s on one shared H100.", "rev-vdW-DF2 relaxation of a slab, 6 runs (72 to 77 atoms): 25 to 179 s each on 16 vCPUs (AMD EPYC).", "rev-vdW-DF2 single point on a slab, with a search for lower electronic states, 3 runs (72 to 77 atoms): 14 to 272 s each on 16 vCPUs (AMD EPYC).", "r²SCAN+rVV10 single point on a slab, with a search for lower electronic states, 2 runs (72 to 77 atoms): 85 to 131 s each on 16 vCPUs (AMD EPYC).", "optB88-vdW single point on a slab, with a search for lower electronic states, 2 runs (72 to 77 atoms): 27 to 63 s each on 16 vCPUs (AMD EPYC).", "RPBE single point on a slab, with a search for lower electronic states, 2 runs (72 to 77 atoms): 19 to 27 s each on 16 vCPUs (AMD EPYC).", "rev-vdW-DF2 force constants of an adsorbate by finite differences in the DFT code (77 atoms): 447 s on 16 vCPUs (AMD EPYC)."]}